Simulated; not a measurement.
{"formula": "Co3FeSe4", "space_group": "Cm", "property": "Bader charges", "method": {"name": "r²SCAN, with Bader's analysis of the density", "program": "our DFT code", "known_error": "In our tests on over 100 crystals, our DFT code's and VASP's mean charges of an element differed by 0.01 e in the median, and by about 0.3 e at most, in perchlorates, where our DFT code's match a calculation with all the electrons."}, "notes": ["Sites are numbered by element in the order of the structure's list, and are given only where an element's atoms differ by 0.05 e or more.", "A Bader charge is not an oxidation state: in a salt it's usually smaller, and in an alloy it also counts how the atoms share the space.", "Our own script averages the atoms' charges, and gives any maximum of the density on a bond between two like atoms of a non-metal or metalloid to those atoms.", "Electrons between the atoms, as in an electride, count as an atom's unless the density has a maximum there.", "The remaining notes are on the crystal's structure and ground state.", "r²SCAN can give a metal moments that are too large, or that the real one lacks, and can choose the wrong order."], "caution": "The crystal's structure or ground state is in some doubt; see the notes after the results.", "values": {"mean_charges_e": {"Co": 0.67, "Fe": 0.81, "Se": -0.7}, "charges_of_unlike_sites_e": {"Co1": 0.61, "Co2": 0.7}, "mean_basin_volumes_Å3": {"Co": 13.7, "Fe": 11.8, "Se": 28.9}}, "structure": {"cell": {"a": 7.896, "b": 7.897, "c": 5.4, "beta": 91.39}, "sites": [["Co", "2a", 0, 0, 0], ["Co", "4b", 0.2312, 0.2527, 0.4992], ["Fe", "2a", 0.9783, 0, 0.5001], ["Se", "2a", 0.2404, 0, 0.747], ["Se", "2a", 0.7342, 0, 0.7578], ["Se", "4b", 0.4784, 0.2474, 0.2461]], "relaxed_in": "r²SCAN", "starting_structure": "a calculated one from the Alexandria database"}, "ground_state": {"method": "r²SCAN", "program": "our DFT code", "energy_above_hull_meV_per_atom": 39, "magnetic_order": "ferrimagnetic", "kind_of_order_is_decided_in_this_method": false}, "notes_on_the_results": {"notes": ["The remaining notes are on the crystal's structure and ground state.", "The crystal's relaxation began in space group P-43m with 8 atoms in the primitive cell, and didn't keep that symmetry.", "The magnetic order is undecided, since the lowest states are too close to rank with confidence.", "The ground state's bands, in r²SCAN, touch or overlap only slightly, and that functional can close a real gap."]}, "run_times": {"this_property": ["Our DFT code, r²SCAN single point with Bader charges (8 atoms, 540 k-points, spin-polarised): 97 s on 16 vCPUs (AMD EPYC)."]}}